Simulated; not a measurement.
{"material": "La(111) on LaScO₃(001) (orthorhombic perovskite structure)", "family": "metal films on oxides and halides", "design": {"metal": "La(111)", "substrate": "LaScO3(001)"}, "interface": "La(111) on LaScO₃(001) (orthorhombic perovskite structure)", "metal_structure": "fcc", "model": "A clean film on a clean face, at 0 K. It is strained to a common cell with at least six of its atoms to a layer, and never to a smaller one or a multiple of that, even where the two lattices match, so it usually meets the face at many different sites. The work of adhesion is the work to part them, or twice the metal's surface energy if that is less. The contact angle follows from it by the Young–Dupré equation.", "method": "r²SCAN+rVV10 with PAW at 450 eV, in the DFT code. The learned potential PET-MAD searched for the face's reconstruction and the film's placing, and DFT relaxed the lowest that it found, with the ceramic's lower half held and the film's outer layers rigid. There is no dipole correction. Each material's crystal and surface energy, and an insulator's band edges, were calculated once beforehand, and aren't among this design's timed runs.", "check_against_measurements": {"summary": "The work of adhesion was compared with published wetting, mostly read at second hand (Harding 1970, Ogino 1973, Li 1992, Gladkikh 2015, and others). Nearly all is of liquid drops, whose works were divided by 0.78, the median ratio of the liquids' measured tensions to the calculated surface energies. On 46 pairs, changes were 0.73 J/m² off, against 0.84 for predicting none, but changes of substrate alone were no better than predicting none, and Fe, Co and Ni on silica came out about 1 J/m² too low. So the least change is supported only for a change of metal. A single contact angle, fitted to all pairs, does better, at 0.60. Pairs that reacted in the laboratory were left out, though some are allowed here, such as Ti on MgO. The angle was not scored, and the height and the barrier are unchecked. Three pairs that were found later, on Y₂O₃ and BaTiO₃, were missed by 0.4 to 0.6 J/m², and leave those figures nearly as they are. Only 16 of the listed crystals were compared, so the rest are unchecked, as are films of Sb, Bi and compounds.", "properties": {"work of adhesion": {"bar": "missed, with an error in a change of 0.73 J/m² where at most 0.45 was allowed, and 73% of signs right where 80% were needed", "least_change_taken_as_resolved": "0.8 J/m²"}}, "failed": {"a work of adhesion's change between two substrates": "an error in a change of 0.68 J/m², against a bar of 0.45 and 0.60 for predicting no change"}}, "known_limit": "The work to part is the strained film's, while the metal's surface energy is the unstrained one. The contact angle, the cap on the work of adhesion and any interface energy therefore mix the two, and may be biased where the strain changes the film's area by over 5%, as it does in this cell. The size of that bias wasn't calculated.", "caution": "Some of these results are doubtful; see the notes after them.", "work_of_adhesion_J_per_m2": 1.5, "work_to_part_J_per_m2": 1.5, "work_to_part_before_sides_relax_J_per_m2": 2.53, "work_to_part_by_PET_MAD_J_per_m2": 1.42, "given_back_as_sides_relax_J_per_m2": {"film": 0.32, "ceramic": 0.7}, "contact_angle_degrees": 40, "metal_surface_energy_J_per_m2": 0.85, "ceramic_surface_energy_mean_of_both_faces_J_per_m2": 1.52, "first_layer_above_highest_ceramic_atom_angstrom": 1.69, "first_layer_to_nearest_ceramic_atom": {"La–O": {"least_angstrom": 2.28, "mean_angstrom": 2.46, "film_atoms": 11, "film_atoms_near_the_least": 11, "near_means_within_angstrom": 0.35}, "La–La": {"least_angstrom": 3.77, "mean_angstrom": 3.83, "film_atoms": 11, "film_atoms_near_the_least": 11, "near_means_within_angstrom": 0.35}, "La–Sc": {"least_angstrom": 3.3, "mean_angstrom": 3.8, "film_atoms": 11, "film_atoms_near_the_least": 5, "near_means_within_angstrom": 0.35}}, "in_the_top_angstrom_of_a_cell_of_the_bare_face": "3 O, 2 La and 2 Sc", "area_angstrom2": 139.9, "film_principal_strains": [0.0665, 0.0063], "angle_as_laid_between_film_shortest_in_plane_bond_and_face_shortest_repeat_degrees": 11.3, "k_mesh": [3, 2, 1], "electron_barrier_with_HSE06_edges_eV": 1.43, "ceramic_HSE06_gap_on_its_mesh_eV": 5.86, "barrier_range_over_the_middle_atoms_eV": 0.42, "barrier_definition": "The bulk's HSE06 conduction edge, lined up on the electrostatic potential at the slab's middle atoms, less the slab's r²SCAN+rVV10 Fermi level. The range is the span of those atoms' line-ups. That span is between single sites of a thin, relaxed slab, and isn't the mean's error. In 173 test designs the innermost atoms alone moved the mean by at most about 0.25 eV.", "bulk_HSE06_and_r2SCAN_edges_seconds_on_16_CPUs": 309, "crystals": ["LaScO₃ is indexed in Pnma, with a = 5.776 Å, b = 8.071 Å, c = 5.665 Å, as DFT relaxed it. It started from the Crystallography Open Database's entry 1532823, which PET-MAD relaxed first."], "structure_relaxed_by_PET_MAD": {"cell_angstrom": [[5.776, 8.071, 0.0], [-11.551, 8.071, 0.0], [0.0, 0.0, 32.293]], "elements": ["O", "O", "O", "O", "O", "O", "O", "O", "O", "La", "La", "La", "Sc", "Sc", "Sc", "Sc", "Sc", "Sc", "La", "La", "La", "O", "O", "O", "O", "O", "O", "O", "O", "O", "O", "O", "O", "O", "O", "O", "O", "O", "O", "La", "La", "La", "Sc", "Sc", "Sc", "Sc", "Sc", "Sc", "La", "La", "La", "O", "O", "O", "O", "O", "O", "O", "O", "O", "O", "O", "O", "O", "O", "O", "O", "O", "O", "La", "La", "La", "Sc", "Sc", "Sc", "Sc", "Sc", "Sc", "La", "La", "La", "O", "O", "O", "O", "O", "O", "O", "O", "O", "O", "O", "O", "O", "O", "O", "O", "O", "O", "La", "La", "La", "Sc", "Sc", "Sc", "Sc", "Sc", "Sc", "La", "La", "La", "O", "O", "O", "O", "O", "O", "O", "O", "O", "La", "La", "La", "La", "La", "La", "La", "La", "La", "La", "La", "La", "La", "La", "La", "La", "La", "La", "La", "La", "La", "La", "La", "La", "La", "La", "La", "La", "La", "La", "La", "La", "La", "La", "La", "La", "La", "La", "La", "La", "La", "La", "La", "La"], "positions_angstrom": [[-2.062, 12.186, 5.5], [-7.838, 12.186, 5.5], [-2.062, 4.114, 5.5], [-7.838, 8.003, 5.502], [3.713, 8.003, 5.502], [-2.063, 8.003, 5.502], [0.271, 10.094, 5.806], [-5.505, 10.094, 5.806], [0.271, 2.022, 5.806], [-3.078, 14.129, 6.321], [2.697, 6.058, 6.321], [-3.078, 6.058, 6.321], [-6.022, 8.155, 6.372], [5.529, 8.155, 6.372], [-0.246, 8.155, 6.372], [-6.022, 12.032, 6.371], [-0.246, 3.96, 6.371], [-0.246, 12.032, 6.371], [-3.091, 10.094, 6.149], [-8.867, 10.094, 6.149], [2.684, 10.094, 6.149], [-5.626, 14.13, 6.53], [0.149, 6.058, 6.53], [-5.626, 6.058, 6.53], [-4.145, 11.828, 7.514], [1.631, 3.757, 7.514], [-4.145, 3.757, 7.514], [-4.145, 8.366, 7.516], [-9.921, 8.366, 7.516], [1.63, 8.366, 7.516], [-1.11, 11.755, 8.126], [-6.886, 11.755, 8.126], [-1.11, 3.684, 8.126], [-1.109, 8.428, 8.128], [-6.885, 8.428, 8.128], [4.666, 8.428, 8.128], [-8.427, 6.056, 8.607], [3.124, 6.056, 8.607], [-2.651, 6.056, 8.607], [-5.522, 10.093, 9.157], [0.253, 2.021, 9.157], [0.253, 10.093, 9.157], [-2.899, 8.07, 9.166], [-8.675, 8.07, 9.166], [2.876, 8.07, 9.166], [-2.899, 12.114, 9.165], [2.877, 4.042, 9.165], [-2.899, 4.042, 9.165], [-5.967, 6.056, 9.18], [-5.967, 14.127, 9.18], [-0.192, 6.056, 9.18], [-3.073, 10.092, 9.693], [-8.848, 10.092, 9.693], [2.703, 10.092, 9.693], [-4.596, 12.525, 10.339], [1.18, 4.453, 10.339], [-4.596, 4.453, 10.339], [-10.372, 7.654, 10.339], [1.18, 7.654, 10.339], [-4.596, 7.654, 10.339], [-1.731, 12.511, 10.901], [-7.518, 12.507, 10.917], [-1.737, 4.42, 10.924], [-7.511, 7.677, 10.904], [4.039, 7.662, 10.919], [-1.734, 7.689, 10.919], [-0.182, 10.084, 11.536], [-5.991, 10.099, 11.532], [-0.224, 2.017, 11.553], [-3.118, 14.136, 11.932], [2.655, 6.049, 11.964], [-3.116, 6.056, 11.976], [-5.776, 8.074, 11.993], [5.762, 8.06, 12.018], [-0.009, 8.064, 12.011], [-5.79, 12.123, 12.006], [-0.011, 4.04, 12.017], [0.001, 12.115, 11.991], [-2.647, 10.072, 12.027], [-8.441, 10.102, 12.024], [-2.68, 2.043, 12.021], [-5.553, 14.123, 12.559], [0.224, 6.054, 12.537], [-5.576, 6.06, 12.505], [-4.09, 11.698, 13.19], [1.707, 3.653, 13.204], [-4.022, 3.67, 13.158], [-4.037, 8.471, 13.176], [-9.827, 8.458, 13.166], [1.715, 8.448, 13.198], [-1.17, 11.714, 13.708], [-6.939, 11.762, 13.773], [-1.129, 3.725, 13.815], [-1.138, 8.397, 13.8], [-6.95, 8.462, 13.734], [4.662, 8.38, 13.805], [-8.433, 6.061, 14.476], [3.059, 6.042, 14.543], [-2.65, 6.064, 14.407], [-5.51, 10.074, 14.773], [0.179, 2.05, 14.849], [0.245, 10.095, 14.812], [-2.903, 8.074, 14.914], [-8.684, 8.111, 14.815], [2.903, 8.092, 14.842], [-2.878, 12.084, 14.786], [2.888, 3.995, 14.875], [-2.927, 4.056, 14.906], [-5.918, 6.056, 14.806], [-5.882, 14.106, 14.89], [-0.089, 6.068, 14.834], [-3.092, 10.106, 15.346], [-8.952, 10.079, 15.362], [-3.07, 2.019, 15.334], [-4.512, 12.45, 16.161], [1.125, 4.358, 16.145], [-4.789, 4.25, 15.816], [-10.348, 7.684, 16.08], [1.209, 7.774, 16.187], [-4.79, 7.838, 15.836], [-5.84, 16.053, 18.143], [-0.248, 20.15, 18.137], [0.465, 16.075, 18.036], [-8.718, 17.796, 17.728], [-9.034, 14.095, 17.526], [-2.967, 18.182, 17.723], [-11.176, 20.32, 18.031], [-11.984, 16.113, 18.138], [-6.227, 20.326, 18.155], [-14.595, 22.167, 17.502], [-8.657, 26.68, 17.706], [-3.357, 16.202, 20.823], [-4.482, 12.834, 20.842], [0.061, 17.169, 21.002], [-6.16, 18.821, 20.941], [-7.264, 15.529, 20.855], [-2.605, 20.054, 20.941], [-8.848, 22.018, 20.584], [-9.977, 18.39, 20.998], [-5.189, 22.705, 20.791], [-12.459, 21.393, 20.782], [-13.645, 17.635, 21.007], [-0.523, 19.111, 23.773], [-1.573, 15.442, 23.773], [-2.623, 11.773, 23.773], [-3.148, 22.046, 23.773], [-4.198, 18.377, 23.773], [-5.248, 14.708, 23.773], [-5.773, 24.981, 23.773], [-6.824, 21.312, 23.773], [-7.874, 17.643, 23.773], [-9.449, 24.247, 23.773], [-10.499, 20.578, 23.773], [-3.673, 16.176, 26.793], [1.052, 20.578, 26.793], [0.002, 16.909, 26.793], [-6.298, 19.111, 26.793], [-7.349, 15.442, 26.793], [-2.623, 19.844, 26.793], [-8.924, 22.046, 26.793], [-9.974, 18.377, 26.793], [-5.248, 22.779, 26.793], [-12.599, 21.312, 26.793], [-7.874, 25.714, 26.793]]}, "structure_relaxed_by_DFT": {"cell_angstrom": [[5.776, 8.071, 0.0], [-11.551, 8.071, 0.0], [0.0, 0.0, 32.293]], "elements": ["O", "O", "O", "O", "O", "O", "O", "O", "O", "La", "La", "La", "Sc", "Sc", "Sc", "Sc", "Sc", "Sc", "La", "La", "La", "O", "O", "O", "O", "O", "O", "O", "O", "O", "O", "O", "O", "O", "O", "O", "O", "O", "O", "La", "La", "La", "Sc", "Sc", "Sc", "Sc", "Sc", "Sc", "La", "La", "La", "O", "O", "O", "O", "O", "O", "O", "O", "O", "O", "O", "O", "O", "O", "O", "O", "O", "O", "La", "La", "La", "Sc", "Sc", "Sc", "Sc", "Sc", "Sc", "La", "La", "La", "O", "O", "O", "O", "O", "O", "O", "O", "O", "O", "O", "O", "O", "O", "O", "O", "O", "O", "La", "La", "La", "Sc", "Sc", "Sc", "Sc", "Sc", "Sc", "La", "La", "La", "O", "O", "O", "O", "O", "O", "O", "O", "O", "La", "La", "La", "La", "La", "La", "La", "La", "La", "La", "La", "La", "La", "La", "La", "La", "La", "La", "La", "La", "La", "La", "La", "La", "La", "La", "La", "La", "La", "La", "La", "La", "La", "La", "La", "La", "La", "La", "La", "La", "La", "La", "La", "La"], "positions_angstrom": [[-2.062, 12.186, 5.5], [-7.838, 12.186, 5.5], [-2.062, 4.114, 5.5], [-7.838, 8.003, 5.502], [3.713, 8.003, 5.502], [-2.063, 8.003, 5.502], [0.271, 10.094, 5.806], [-5.505, 10.094, 5.806], [0.271, 2.022, 5.806], [-3.078, 14.129, 6.321], [2.697, 6.058, 6.321], [-3.078, 6.058, 6.321], [-6.022, 8.155, 6.372], [5.529, 8.155, 6.372], [-0.246, 8.155, 6.372], [-6.022, 12.032, 6.371], [-0.246, 3.96, 6.371], [-0.246, 12.032, 6.371], [-3.091, 10.094, 6.149], [-8.867, 10.094, 6.149], [2.684, 10.094, 6.149], [-5.626, 14.13, 6.53], [0.149, 6.058, 6.53], [-5.626, 6.058, 6.53], [-4.145, 11.828, 7.514], [1.631, 3.757, 7.514], [-4.145, 3.757, 7.514], [-4.145, 8.366, 7.516], [-9.921, 8.366, 7.516], [1.63, 8.366, 7.516], [-1.11, 11.755, 8.126], [-6.886, 11.755, 8.126], [-1.11, 3.684, 8.126], [-1.109, 8.428, 8.128], [-6.885, 8.428, 8.128], [4.666, 8.428, 8.128], [-8.427, 6.056, 8.607], [3.124, 6.056, 8.607], [-2.651, 6.056, 8.607], [-5.522, 10.093, 9.157], [0.253, 2.021, 9.157], [0.253, 10.093, 9.157], [-2.899, 8.07, 9.166], [-8.675, 8.07, 9.166], [2.876, 8.07, 9.166], [-2.899, 12.114, 9.165], [2.877, 4.042, 9.165], [-2.899, 4.042, 9.165], [-5.967, 6.056, 9.18], [-5.967, 14.127, 9.18], [-0.192, 6.056, 9.18], [-3.073, 10.092, 9.693], [-8.848, 10.092, 9.693], [2.703, 10.092, 9.693], [-4.596, 12.525, 10.339], [1.18, 4.453, 10.339], [-4.596, 4.453, 10.339], [-10.372, 7.654, 10.339], [1.18, 7.654, 10.339], [-4.596, 7.654, 10.339], [-1.72, 12.534, 10.86], [-7.5, 12.531, 10.865], [-1.719, 4.453, 10.874], [-7.501, 7.663, 10.865], [4.057, 7.636, 10.867], [-1.717, 7.657, 10.866], [-0.174, 10.088, 11.497], [-5.962, 10.095, 11.485], [-0.192, 2.019, 11.493], [-3.134, 14.137, 11.955], [2.648, 6.046, 11.97], [-3.133, 6.056, 11.984], [-5.783, 8.072, 12.014], [5.755, 8.062, 12.026], [-0.02, 8.06, 12.015], [-5.802, 12.123, 12.017], [-0.013, 4.041, 12.03], [-0.01, 12.115, 12.005], [-2.652, 10.063, 12.073], [-8.427, 10.087, 12.049], [-2.656, 2.06, 12.076], [-5.609, 14.122, 12.572], [0.19, 6.056, 12.565], [-5.63, 6.059, 12.52], [-4.07, 11.754, 13.138], [1.76, 3.72, 13.102], [-4.004, 3.726, 13.107], [-4.017, 8.413, 13.12], [-9.792, 8.392, 13.082], [1.741, 8.408, 13.119], [-1.196, 11.708, 13.691], [-6.971, 11.704, 13.714], [-1.156, 3.668, 13.746], [-1.174, 8.451, 13.723], [-6.978, 8.49, 13.698], [4.614, 8.457, 13.726], [-8.493, 6.06, 14.462], [3.086, 6.043, 14.519], [-2.648, 6.061, 14.383], [-5.618, 10.069, 14.873], [0.043, 2.042, 14.981], [0.16, 10.094, 14.867], [-2.952, 8.057, 14.885], [-8.756, 8.115, 14.779], [2.854, 8.087, 14.761], [-2.947, 12.085, 14.765], [2.819, 3.991, 14.796], [-2.962, 4.075, 14.886], [-6.003, 6.04, 14.846], [-5.926, 14.085, 14.94], [-0.191, 6.077, 14.879], [-3.131, 10.098, 15.287], [-8.984, 10.089, 15.312], [-3.064, 2.016, 15.243], [-4.473, 12.44, 16.188], [1.161, 4.409, 16.118], [-4.77, 4.237, 15.838], [-10.359, 7.69, 16.059], [1.262, 7.779, 16.159], [-4.768, 7.819, 15.828], [-5.758, 16.147, 18.18], [-0.208, 20.213, 18.24], [0.48, 16.017, 18.038], [-8.726, 17.826, 17.612], [-8.962, 14.112, 17.419], [-2.918, 18.209, 17.681], [-11.174, 20.21, 18.046], [-11.936, 16.218, 18.144], [-6.185, 20.247, 18.156], [-14.562, 22.225, 17.495], [-8.69, 26.608, 17.64], [-3.403, 16.277, 20.818], [-4.246, 12.769, 20.925], [-0.038, 17.204, 21.035], [-6.048, 18.86, 21.083], [-7.282, 15.424, 20.937], [-2.578, 20.061, 20.941], [-8.688, 22.197, 20.528], [-9.707, 18.391, 20.982], [-5.082, 22.719, 20.837], [-12.438, 21.539, 20.967], [-13.587, 17.687, 21.022], [-0.478, 19.104, 23.943], [-1.528, 15.435, 23.943], [-2.578, 11.766, 23.943], [-3.103, 22.039, 23.943], [-4.153, 18.37, 23.943], [-5.203, 14.702, 23.943], [-5.728, 24.974, 23.943], [-6.778, 21.305, 23.943], [-7.829, 17.637, 23.943], [-9.404, 24.24, 23.943], [-10.454, 20.572, 23.943], [-3.628, 16.169, 26.963], [1.098, 20.572, 26.963], [0.047, 16.903, 26.963], [-6.253, 19.104, 26.963], [-7.304, 15.435, 26.963], [-2.578, 19.838, 26.963], [-8.879, 22.039, 26.963], [-9.929, 18.37, 26.963], [-5.203, 22.773, 26.963], [-12.554, 21.305, 26.963], [-7.829, 25.708, 26.963]]}, "notes_on_the_results": {"warnings": ["The first layer's atoms have moved sideways against one another by 1.4 Å in rms, so that layer has turned or rearranged under the rest of the film, and the results are for that structure. In PET-MAD this placing takes 1.42 J/m² to part, against a median of 1.37 for all 16.", "The ceramic's top, from which the height is taken, is at its highest O, and 0.50 Å above the bare face's. Of the atoms in its outer 1 Å, 6 of 9 O have risen by 0.14 to 0.50 Å, 1 of 9 O has sunk by 0.14 Å and 2 of 6 La have sunk by 0.15 to 0.16 Å. The rest have kept their heights within 0.1 Å."]}, "run_times": ["search of a film's placings with PET-MAD (164 atoms): 597 s on 16 vCPUs (AMD EPYC).", "r²SCAN+rVV10 relaxation of a slab, 6 runs (44 to 164 atoms): 49 to 1,708 s each on 16 vCPUs (AMD EPYC, Intel Xeon).", "r²SCAN+rVV10 levels of a slab (164 atoms): 243 s on 16 vCPUs (AMD EPYC)."]}